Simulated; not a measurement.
{"formula": "Ge7Si9", "space_group": "P1", "property": "electric field gradients and quadrupole couplings", "method": {"name": "r²SCAN", "program": "dft", "known_error": "In our tests on 74 crystals, 83 quadrupole couplings of various elements lay typically 10% from the measured ones, and within 25% four times in five, though small ones can be far off."}, "notes": ["The gradients are for atoms at rest. Vzz is the tensor's principal value of largest size. A coupling is the size of eQVzz/h, for the isotope's tabulated quadrupole moment Q (Stone, IAEA, INDC(NDS)-0833, 2021). A site's number counts its element's sites in the structure's order."], "caution": "Some of these results are doubtful; see the notes after them.", "structure": {"cell": {"a": 6.778, "b": 10.355, "c": 10.355, "alpha": 98.25, "beta": 102.58, "gamma": 102.58}, "sites": [["Ge", "1a", 0, 0, 0], ["Ge", "1a", 0.001, 0.6252, 0.8746], ["Ge", "1a", 0.0016, 0.3761, 0.1308], ["Ge", "1a", 0.1276, 0.186, 0.196], ["Ge", "1a", 0.1288, 0.4345, 0.9384], ["Ge", "1a", 0.1283, 0.8117, 0.0702], ["Ge", "1a", 0.1336, 0.5676, 0.3219], ["Ge", "1a", 0.5026, 0.1238, 0.88], ["Ge", "1a", 0.51, 0.2495, 0.2564], ["Ge", "1a", 0.5113, 0.5021, 0.0062], ["Ge", "1a", 0.5116, 0.8758, 0.1322], ["Ge", "1a", 0.6315, 0.19, 0.689], ["Ge", "1a", 0.6331, 0.8154, 0.5682], ["Ge", "1a", 0.635, 0.4425, 0.4465], ["Si", "1a", 0.0038, 0.7543, 0.26], ["Si", "1a", 0.0054, 0.1255, 0.3854], ["Si", "1a", 0.0078, 0.2476, 0.7504], ["Si", "1a", 0.0113, 0.502, 0.5099], ["Si", "1a", 0.0109, 0.8763, 0.6291], ["Si", "1a", 0.1274, 0.062, 0.8124], ["Si", "1a", 0.1317, 0.9403, 0.444], ["Si", "1a", 0.132, 0.3141, 0.5678], ["Si", "1a", 0.1339, 0.6906, 0.6904], ["Si", "1a", 0.502, 0.3783, 0.6312], ["Si", "1a", 0.5024, 0.0011, 0.5021], ["Si", "1a", 0.5032, 0.7501, 0.7552], ["Si", "1a", 0.5092, 0.6283, 0.3797], ["Si", "1a", 0.6256, 0.5641, 0.8143], ["Si", "1a", 0.6259, 0.9345, 0.9397], ["Si", "1a", 0.6287, 0.3118, 0.0672], ["Si", "1a", 0.6354, 0.6885, 0.1965], ["Si", "1a", 0.6358, 0.0628, 0.3214]], "relaxed_in": "r²SCAN", "starting_structure": "a calculated one from the Open Quantum Materials Database"}, "values": {"sites": {"Ge1": {"Vzz_1e21_V_per_m2": -2.03, "asymmetry": 0.95, "Vzz_axis": "at 25° to its shortest bond (to Si)", "isotope": "73Ge", "quadrupole_coupling_size_MHz": 9.64, "highest_NQR_line_MHz": 1.48}, "Ge2": {"Vzz_1e21_V_per_m2": -2.01, "asymmetry": 0.9, "Vzz_axis": "at 34° to its shortest bond (to Si)", "isotope": "73Ge", "quadrupole_coupling_size_MHz": 9.51, "highest_NQR_line_MHz": 1.48}, "Ge3": {"Vzz_1e21_V_per_m2": -2.51, "asymmetry": 0.22, "Vzz_axis": "towards a neighbouring Si", "isotope": "73Ge", "quadrupole_coupling_size_MHz": 11.9, "highest_NQR_line_MHz": 1.97}, "Ge4": {"Vzz_1e21_V_per_m2": -1.86, "asymmetry": 0.32, "Vzz_axis": "towards a neighbouring Si", "isotope": "73Ge", "quadrupole_coupling_size_MHz": 8.81, "highest_NQR_line_MHz": 1.46}, "Ge5": {"Vzz_1e21_V_per_m2": -2.04, "asymmetry": 0.12, "Vzz_axis": "towards a neighbouring Si", "isotope": "73Ge", "quadrupole_coupling_size_MHz": 9.69, "highest_NQR_line_MHz": 1.61}, "Ge6": {"Vzz_1e21_V_per_m2": -2.01, "asymmetry": 0.2, "Vzz_axis": "towards a neighbouring Si", "isotope": "73Ge", "quadrupole_coupling_size_MHz": 9.54, "highest_NQR_line_MHz": 1.58}, "Ge7": {"Vzz_1e21_V_per_m2": 2.04, "asymmetry": 0.04, "Vzz_axis": "towards a neighbouring Ge", "isotope": "73Ge", "quadrupole_coupling_size_MHz": 9.68, "highest_NQR_line_MHz": 1.61}, "Ge8": {"Vzz_1e21_V_per_m2": 2.36, "asymmetry": 0.06, "Vzz_axis": "towards a neighbouring Ge", "isotope": "73Ge", "quadrupole_coupling_size_MHz": 11.2, "highest_NQR_line_MHz": 1.86}, "Ge9": {"Vzz_1e21_V_per_m2": -2.29, "asymmetry": 0.96, "Vzz_axis": "at 31° to its shortest bond (to Si)", "isotope": "73Ge", "quadrupole_coupling_size_MHz": 10.9, "highest_NQR_line_MHz": 1.67}, "Ge10": {"Vzz_1e21_V_per_m2": 1.97, "asymmetry": 0.33, "Vzz_axis": "towards a neighbouring Ge", "isotope": "73Ge", "quadrupole_coupling_size_MHz": 9.33, "highest_NQR_line_MHz": 1.54}, "Ge11": {"Vzz_1e21_V_per_m2": 2.25, "asymmetry": 0.13, "Vzz_axis": "towards a neighbouring Ge", "isotope": "73Ge", "quadrupole_coupling_size_MHz": 10.7, "highest_NQR_line_MHz": 1.77}, "Ge12": {"Vzz_1e21_V_per_m2": 2.17, "asymmetry": 0.1, "Vzz_axis": "towards a neighbouring Ge", "isotope": "73Ge", "quadrupole_coupling_size_MHz": 10.3, "highest_NQR_line_MHz": 1.71}, "Ge13": {"Vzz_1e21_V_per_m2": -0.59, "asymmetry": 0.44, "Vzz_axis": "towards a neighbouring Si", "isotope": "73Ge", "quadrupole_coupling_size_MHz": 2.78, "highest_NQR_line_MHz": 0.456}, "Ge14": {"Vzz_1e21_V_per_m2": 2.16, "asymmetry": 0.18, "Vzz_axis": "towards a neighbouring Ge", "isotope": "73Ge", "quadrupole_coupling_size_MHz": 10.2, "highest_NQR_line_MHz": 1.7}, "Si1": {"Vzz_1e21_V_per_m2": -0.86, "asymmetry": 0.89}, "Si2": {"Vzz_1e21_V_per_m2": 0.71, "asymmetry": 0.2}, "Si3": {"Vzz_1e21_V_per_m2": -0.83, "asymmetry": 0.99}, "Si4": {"Vzz_1e21_V_per_m2": -0.81, "asymmetry": 0.82}, "Si5": {"Vzz_1e21_V_per_m2": 0.93, "asymmetry": 0.17}, "Si6": {"Vzz_1e21_V_per_m2": -0.82, "asymmetry": 0.99}, "Si7": {"Vzz_1e21_V_per_m2": 0.062, "asymmetry": 0.35}, "Si8": {"Vzz_1e21_V_per_m2": -0.181, "asymmetry": 0.39}, "Si9": {"Vzz_1e21_V_per_m2": 0.75, "asymmetry": 0.23}, "Si10": {"Vzz_1e21_V_per_m2": 0.83, "asymmetry": 0.96}, "Si11": {"Vzz_1e21_V_per_m2": -0.89, "asymmetry": 0.79}, "Si12": {"Vzz_1e21_V_per_m2": 1.02, "asymmetry": 0.09}, "Si13": {"Vzz_1e21_V_per_m2": -0.88, "asymmetry": 0.11}, "Si14": {"Vzz_1e21_V_per_m2": -0.8, "asymmetry": 0.99}, "Si15": {"Vzz_1e21_V_per_m2": -0.8, "asymmetry": 0.23}, "Si16": {"Vzz_1e21_V_per_m2": -0.162, "asymmetry": 0.9}, "Si17": {"Vzz_1e21_V_per_m2": 0.89, "asymmetry": 0.96}, "Si18": {"Vzz_1e21_V_per_m2": -0.81, "asymmetry": 0.94}}}, "ground_state": {"method": "r²SCAN", "program": "dft", "energy_above_hull_meV_per_atom": 8, "magnetic_order": "none"}, "notes_on_the_results": {"notes": ["By Löwdin's projections, Ge3's p orbital along the axis of Vzz holds 0.92 electrons, and the two across it 0.90 each on average; Ge8's p orbital along the axis of Vzz holds 0.91 electrons, and the two across it 0.94 each on average; Ge9's p orbital along the axis of Vzz holds 0.93 electrons, and the two across it 0.91 each on average. These counts move charge from anions to cations, so they compare only between sites with like neighbours, and to about 0.03 electron. In our tests an imbalance of under 0.2 electron followed the gradient poorly.", "Where the asymmetry is near 1, Vzz's sign and axis say little.", "The remaining notes are on the crystal's structure and ground state.", "At its size, the gap in r²SCAN is typically 20 to 40% too narrow, by our tests, and can be under half the real one."]}, "run_times": {"this_property": ["r²SCAN single point with electric field gradients (32 atoms, 72 k-points): 43 s on 16 vCPUs (AMD EPYC).", "r²SCAN single point (32 atoms, 72 k-points): 70 s on 16 vCPUs (AMD EPYC).", "Together these used 30 vCPU-minutes."]}}